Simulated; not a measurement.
{"formula": "PtGeSe", "space_group": "Pca2_1", "property": "shifts of the vibrations at Γ with pressure", "method": {"name": "harmonic modes at Γ, from force constants by perturbation theory in r²SCAN, in cells with 2% less and more volume, with the shape and atoms relaxed", "program": "The DFT code, with our own scripts for the modes and their slopes", "known_error": "In our tests on 14 insulators without moments, half of 62 measured slopes, all under 10 cm⁻¹ per GPa, were met within 0.4, and nine in ten within 1.1."}, "notes": ["A Grüneisen parameter is −d ln ν/d ln V, and a slope is that times the frequency over the bulk modulus, both at zero pressure and 0 K.", "In our tests, two codes' Grüneisen parameters differed by up to 0.15 for lines above 170 cm⁻¹, and mostly by up to 0.4 for those from 90 to 150, and none under 90 was compared. For a line near 90 cm⁻¹ that pressure softens fast, they were −5.9 and −4.4.", "Polar modes are taken at their transverse frequencies.", "The values leave out spin–orbit coupling."], "values": {"highest_mode_slope_cm-1_per_GPa": 2.8, "highest_mode_gruneisen_parameter": 1.42, "least_gruneisen_parameter_of_modes_from_50_cm-1": 0.7, "modes": [{"frequency_cm-1": 101, "symmetry": "B2", "allowed_in": "Raman and infrared", "gruneisen_parameter": 0.9, "slope_cm-1_per_GPa": 0.7, "kinetic_energy_and_motion": "Pt 64%, Ge 20%, Se 16%"}, {"frequency_cm-1": 101, "symmetry": "A1", "allowed_in": "Raman and infrared", "gruneisen_parameter": 0.7, "slope_cm-1_per_GPa": 0.6, "kinetic_energy_and_motion": "Pt 65%, Ge 19%, Se 16%"}, {"frequency_cm-1": 102, "symmetry": "B1", "allowed_in": "Raman and infrared", "gruneisen_parameter": 0.8, "slope_cm-1_per_GPa": 0.6, "kinetic_energy_and_motion": "Pt 64%, Ge 18%, Se 18%"}, {"frequency_cm-1": 102, "symmetry": "A2", "allowed_in": "Raman", "gruneisen_parameter": 1.0, "slope_cm-1_per_GPa": 0.7, "kinetic_energy_and_motion": "Pt 58%, Ge 24%, Se 19%"}, {"frequency_cm-1": 109, "symmetry": "A2", "allowed_in": "Raman", "gruneisen_parameter": 0.8, "slope_cm-1_per_GPa": 0.7, "kinetic_energy_and_motion": "Pt 75%"}, {"frequency_cm-1": 110, "symmetry": "A2", "allowed_in": "Raman", "gruneisen_parameter": 0.8, "slope_cm-1_per_GPa": 0.7, "kinetic_energy_and_motion": "Pt 77%"}, {"frequency_cm-1": 142, "symmetry": "B2", "allowed_in": "Raman and infrared", "gruneisen_parameter": 1.4, "slope_cm-1_per_GPa": 1.5, "kinetic_energy_and_motion": "Pt 96%"}, {"frequency_cm-1": 142, "symmetry": "B1", "allowed_in": "Raman and infrared", "gruneisen_parameter": 1.4, "slope_cm-1_per_GPa": 1.5, "kinetic_energy_and_motion": "Pt 95%"}, {"frequency_cm-1": 143, "symmetry": "A1", "allowed_in": "Raman and infrared", "gruneisen_parameter": 1.6, "slope_cm-1_per_GPa": 1.7, "kinetic_energy_and_motion": "Pt 91%"}, {"frequency_cm-1": 166, "symmetry": "A2", "allowed_in": "Raman", "gruneisen_parameter": 1.2, "slope_cm-1_per_GPa": 1.5, "kinetic_energy_and_motion": "Pt 42%, Ge 31%, Se 27%"}, {"frequency_cm-1": 169, "symmetry": "A1", "allowed_in": "Raman and infrared", "gruneisen_parameter": 1.2, "slope_cm-1_per_GPa": 1.5, "kinetic_energy_and_motion": "Ge 35%, Se 33%, Pt 32%"}, {"frequency_cm-1": 172, "symmetry": "B1", "allowed_in": "Raman and infrared", "gruneisen_parameter": 1.11, "slope_cm-1_per_GPa": 1.4, "kinetic_energy_and_motion": "Ge 36%, Se 32%, Pt 32%"}, {"frequency_cm-1": 172, "symmetry": "B2", "allowed_in": "Raman and infrared", "gruneisen_parameter": 1.06, "slope_cm-1_per_GPa": 1.4, "kinetic_energy_and_motion": "Ge 35%, Se 34%, Pt 31%"}, {"frequency_cm-1": 180, "symmetry": "A1", "allowed_in": "Raman and infrared", "gruneisen_parameter": 2.15, "slope_cm-1_per_GPa": 2.9, "kinetic_energy_and_motion": "Se 81%, Ge 16%"}, {"frequency_cm-1": 182, "symmetry": "A1", "allowed_in": "Raman and infrared", "gruneisen_parameter": 1.96, "slope_cm-1_per_GPa": 2.7, "kinetic_energy_and_motion": "Se 69%, Ge 26%"}, {"frequency_cm-1": 187, "symmetry": "A2", "allowed_in": "Raman", "gruneisen_parameter": 2.27, "slope_cm-1_per_GPa": 3.2, "kinetic_energy_and_motion": "Se 81%, Ge 16%"}, {"frequency_cm-1": 187, "symmetry": "B1", "allowed_in": "Raman and infrared", "gruneisen_parameter": 2.17, "slope_cm-1_per_GPa": 3.0, "kinetic_energy_and_motion": "Se 73%, Ge 21%"}, {"frequency_cm-1": 191, "symmetry": "B2", "allowed_in": "Raman and infrared", "gruneisen_parameter": 1.97, "slope_cm-1_per_GPa": 2.8, "kinetic_energy_and_motion": "Se 79%, Ge 18%"}, {"frequency_cm-1": 205, "symmetry": "B2", "allowed_in": "Raman and infrared", "gruneisen_parameter": 2.25, "slope_cm-1_per_GPa": 3.5, "kinetic_energy_and_motion": "Se 81%"}, {"frequency_cm-1": 209, "symmetry": "A2", "allowed_in": "Raman", "gruneisen_parameter": 2.17, "slope_cm-1_per_GPa": 3.4, "kinetic_energy_and_motion": "Se 85%"}, {"frequency_cm-1": 209, "symmetry": "B1", "allowed_in": "Raman and infrared", "gruneisen_parameter": 2.16, "slope_cm-1_per_GPa": 3.4, "kinetic_energy_and_motion": "Se 84%"}, {"frequency_cm-1": 225, "symmetry": "A1", "allowed_in": "Raman and infrared", "gruneisen_parameter": 1.47, "slope_cm-1_per_GPa": 2.5, "kinetic_energy_and_motion": "Se 50%, Ge 47%; stretches Ge–Se"}, {"frequency_cm-1": 226, "symmetry": "A1", "allowed_in": "Raman and infrared", "gruneisen_parameter": 1.8, "slope_cm-1_per_GPa": 3.0, "kinetic_energy_and_motion": "Ge 67%, Pt 20%; stretches Pt–Ge"}, {"frequency_cm-1": 228, "symmetry": "B2", "allowed_in": "Raman and infrared", "gruneisen_parameter": 1.89, "slope_cm-1_per_GPa": 3.2, "kinetic_energy_and_motion": "Ge 70%, Pt 16%; stretches Pt–Ge"}, {"frequency_cm-1": 233, "symmetry": "B1", "allowed_in": "Raman and infrared", "gruneisen_parameter": 1.76, "slope_cm-1_per_GPa": 3.1, "kinetic_energy_and_motion": "Ge 61%, Pt 29%; stretches Pt–Ge"}, {"frequency_cm-1": 235, "symmetry": "A2", "allowed_in": "Raman", "gruneisen_parameter": 1.87, "slope_cm-1_per_GPa": 3.3, "kinetic_energy_and_motion": "Ge 68%, Pt 21%; stretches Pt–Ge"}, {"frequency_cm-1": 236, "symmetry": "A1", "allowed_in": "Raman and infrared", "gruneisen_parameter": 1.82, "slope_cm-1_per_GPa": 3.2, "kinetic_energy_and_motion": "Ge 63%, Pt 25%; stretches Pt–Ge"}, {"frequency_cm-1": 241, "symmetry": "B1", "allowed_in": "Raman and infrared", "gruneisen_parameter": 1.48, "slope_cm-1_per_GPa": 2.7, "kinetic_energy_and_motion": "Se 48%, Ge 46%; stretches Ge–Se"}, {"frequency_cm-1": 241, "symmetry": "B2", "allowed_in": "Raman and infrared", "gruneisen_parameter": 1.42, "slope_cm-1_per_GPa": 2.6, "kinetic_energy_and_motion": "Ge 49%, Se 49%; stretches Ge–Se"}, {"frequency_cm-1": 242, "symmetry": "A2", "allowed_in": "Raman", "gruneisen_parameter": 1.44, "slope_cm-1_per_GPa": 2.6, "kinetic_energy_and_motion": "Se 52%, Ge 45%; stretches Ge–Se"}, {"frequency_cm-1": 256, "symmetry": "B1", "allowed_in": "Raman and infrared", "gruneisen_parameter": 1.45, "slope_cm-1_per_GPa": 2.8, "kinetic_energy_and_motion": "Ge 83%; stretches Pt–Ge"}, {"frequency_cm-1": 258, "symmetry": "A2", "allowed_in": "Raman", "gruneisen_parameter": 1.46, "slope_cm-1_per_GPa": 2.8, "kinetic_energy_and_motion": "Ge 83%; stretches Pt–Ge"}, {"frequency_cm-1": 260, "symmetry": "B2", "allowed_in": "Raman and infrared", "gruneisen_parameter": 1.42, "slope_cm-1_per_GPa": 2.8, "kinetic_energy_and_motion": "Ge 80%, Pt 18%; stretches Pt–Ge"}], "bulk_modulus_GPa": 134, "percent_change_of_axes_for_1_percent_of_volume": {"a": 0.32, "b": 0.36, "c": 0.32}}, "structure": {"cell": {"a": 6.054, "b": 6.111, "c": 6.025}, "sites": [["Pt", "4a", -0.0095, 0.2605, 0], ["Ge", "4a", 0.1177, 0.6253, 0.1212], ["Se", "4a", 0.1166, 0.1368, 0.3886]], "relaxed_in": "r²SCAN", "starting_structure": "a measured one from the Crystallography Open Database"}, "ground_state": {"method": "r²SCAN", "program": "dft", "energy_above_hull_meV_per_atom": 0, "magnetic_order": "none"}, "notes_on_the_results": {"notes": ["A separate calculation of its harmonic spectrum, by frozen waves, found no imaginary mode at its own wavevectors.", "The remaining notes are on the crystal's structure and ground state.", "At its size, the gap in r²SCAN is typically 20 to 40% too narrow, by our tests, and can be under half the real one."]}, "run_times": {"this_property": ["r²SCAN relaxation in a fixed cell, 6 runs (12 atoms, 200 k-points): from 14 s (1 step) to 28 s (4 steps) on 16 vCPUs (AMD EPYC), summing to 2.2 min.", "r²SCAN DFPT Γ-point phonons with their ground state, 3 runs (12 atoms, 96 k-points): 62 s to 1.7 min each on 16 vCPUs (Intel Xeon), summing to 4.1 min.", "Together these used 1.7 vCPU-hours."]}}